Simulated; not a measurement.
{"formula": "Eu5Sn3S12", "space_group": "Pmc2_1", "property": "Mössbauer parameters", "of": {"nucleus": "151Eu"}, "method": {"name": "r²SCAN", "program": "dft", "known_error": "In our tests its isomer shifts missed 26 measured ones by 1.3 mm/s on average, of a range of 14."}, "notes": ["The parameters are for atoms at rest. Velocities are for the γ ray of 21.54 keV. The coupling is eQVzz, for the ground level's tabulated quadrupole moment Q of +903 mb (Stone, IAEA, INDC(NDS)-0833, 2021). A site's number counts its element's sites in the structure's order.", "The isomer shift is against EuF₃, from the density at the nucleus by a straight line that is fitted to the measured shifts of 26 sites. It spreads the shifts of Eu(II) about half as widely again as they are measured. For Eu(III) it has held only in oxides and a fluoride. Beside Cl and Br, r²SCAN left that ion partly divalent, and its shift 4 mm/s too low. We haven't compared this nucleus's calculated couplings with measured ones.", "Spin–orbit coupling is left out, which can move the gradients at and beside Eu and Sn. In our tests it moved some heavy elements' by next to nothing, and Bi's in Bi₂Se₃ by over half.", "The gradients are those of the magnetic state, whose order, uneven filling of the orbitals or slight distortion can give a site a gradient or an asymmetry that the structure's symmetry forbids.", "In a metal, Eu that is really trivalent or of intermediate valence can come out too nearly divalent, with a shift that is several mm/s too low.", "The remaining notes are on the crystal's structure and ground state.", "r²SCAN can make the volume of a compound of divalent Eu 5% too small.", "r²SCAN can choose the wrong magnetic order in a metal."], "caution": "The crystal's structure or ground state is in some doubt; see the notes after the results.", "values": {"sites": {"Eu1": {"isomer_shift_mm_per_s": -8.1, "quadrupole_coupling_mm_per_s": null}, "Eu2": {"isomer_shift_mm_per_s": -6.0, "quadrupole_coupling_mm_per_s": null}, "Eu3": {"isomer_shift_mm_per_s": -7.7, "quadrupole_coupling_mm_per_s": null}, "Eu4": {"isomer_shift_mm_per_s": -8.2, "quadrupole_coupling_mm_per_s": null}, "Eu5": {"isomer_shift_mm_per_s": -7.9, "quadrupole_coupling_mm_per_s": null}}, "mean_isomer_shift_mm_per_s": -7.6}, "structure": {"cell": {"a": 3.938, "b": 20.267, "c": 11.568}, "sites": [["Eu", "2a", 0, 0.0889, 0], ["Eu", "2a", 0, 0.1028, 0.3669], ["Eu", "2a", 0, 0.2603, 0.7817], ["Eu", "2a", 0, 0.3819, 0.4089], ["Eu", "2a", 0, 0.4123, 0.038], ["Sn", "2b", 0.5, 0.09, 0.6754], ["Sn", "2b", 0.5, 0.2488, 0.1885], ["Sn", "2b", 0.5, 0.4241, 0.6951], ["S", "2a", 0, 0.0226, 0.7604], ["S", "2a", 0, 0.1617, 0.5955], ["S", "2a", 0, 0.2442, 0.3379], ["S", "2a", 0, 0.2553, 0.0423], ["S", "2a", 0, 0.4902, 0.7551], ["S", "2b", 0.5, 0.0236, 0.4899], ["S", "2b", 0.5, 0.1234, 0.1837], ["S", "2b", 0.5, 0.1606, 0.8553], ["S", "2b", 0.5, 0.3195, 0.5905], ["S", "2b", 0.5, 0.3548, 0.8761], ["S", "2b", 0.5, 0.3729, 0.2166], ["S", "2b", 0.5, 0.4794, 0.4993]], "relaxed_in": "r²SCAN", "starting_structure": "a measured one from the Crystallography Open Database"}, "ground_state": {"method": "r²SCAN", "program": "dft", "energy_above_hull_meV_per_atom": 0, "magnetic_order": "ferromagnetic", "kind_of_order_is_decided_in_this_method": false}, "notes_on_the_results": {"notes": ["At Eu1 the calculation gives a quadrupole coupling eQVzz of −8.01 mm/s, from Vzz = −6.37 along a and η = 0.62, with Vzz in 10²¹ V/m².", "At Eu2 the calculation gives a quadrupole coupling eQVzz of +13.09 mm/s, from Vzz = +10.4 along a and η = 0.18, with Vzz in 10²¹ V/m².", "At Eu3 the calculation gives a quadrupole coupling eQVzz of −5.46 mm/s, from Vzz = −4.35 towards a neighbouring S and η = 0.54 (a coarser mesh of k-points changes it by 0.46 mm/s), with Vzz in 10²¹ V/m².", "At Eu4 the calculation gives a quadrupole coupling eQVzz of −8.39 mm/s, from Vzz = −6.68 towards a neighbouring S and η = 0.74, with Vzz in 10²¹ V/m².", "At Eu5 the calculation gives a quadrupole coupling eQVzz of −8.10 mm/s, from Vzz = −6.45 along a and η = 0.45 (a coarser mesh of k-points changes it by 1.09 mm/s), with Vzz in 10²¹ V/m².", "No quadrupole coupling is given as a value, since the f shell isn't half full, and this calculation can't be relied on for which of its orbitals are filled.", "No hyperfine field is given, since in our tests at Eu and Gd its contact part was 3 to 8 times the whole measured field.", "The remaining notes are on the crystal's structure and ground state.", "The magnetic order is undecided, since the lowest states are too close to rank with confidence.", "r²SCAN puts europium's filled 4f states too high, which often closes a gap, and then makes its magnetic order unreliable. In that functional the crystal's electrons nearly fill whole bands, so the real one may well be a semiconductor.", "Spin–orbit coupling takes the ground state's density of states at the Fermi level from 1.05 to 1.27 per eV per atom. So large a change may come from a sharp peak, and is then unreliable."]}, "run_times": {"this_property": ["r²SCAN single point with electric field gradients, with its SCF unconverged, 3 runs (40 atoms, spin-polarised): from 25 min (54 k-points) to 38 min (120 k-points) on 16 vCPUs, summing to 89 min.", "r²SCAN single point with electric field gradients, 2 runs (40 atoms, spin-polarised): 46 min (54 k-points) and 82 min (120 k-points) on 32 vCPUs (Intel Xeon).", "Together these used 92 vCPU-hours."]}}